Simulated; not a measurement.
{"formula": "BaIn4", "space_group": "I4/mmm", "property": "surface energy and work function", "of": {"face": "(1 1 2)", "termination": "In, with BaIn2 at 0.72 Å beneath it as cut"}, "method": {"name": "r²SCAN on a slab", "program": "dft", "known_error": "In our r²SCAN tests, work functions were 0.2 eV too low on average and up to 0.7 (37 faces of 16 crystals), and five elements' mean surface energies within 21% of measurement; compounds' are untested."}, "notes": ["The surface stress is rough: in our test on one face of a metal, it went from 0.8 to 1.9 N/m with the mesh and the thickness.", "The cut breaks 16.1 Ba–In (3.81 to 3.93 Å) and 12.1 In–In (2.97 to 3.54 Å) bonds per nm², for the two new faces together.", "The slab is bare and stoichiometric. A learned potential (PET-OMat) chose its cut and starting positions, from which r²SCAN relaxed it. A reconstruction may have been missed, and no other thickness was tried."], "caution": "The crystal's structure or ground state is in some doubt; see the notes after the results.", "values": {"surface_energy_J_per_m2": 0.5, "work_function_eV": 3.63, "tensile_surface_stress_averaged_over_directions_N_per_m": 1.5, "outer_atoms_move_out_from_slab_middle_A": {"In": -0.2}}, "structure": {"cell": {"a": 5.006, "c": 12.103}, "sites": [["Ba", "2a", 0, 0, 0], ["In", "4d", 0, 0.5, 0.25], ["In", "4e", 0, 0, 0.3828]], "relaxed_in": "r²SCAN", "starting_structure": "a calculated one from the Materials Project", "slab": {"atoms": 25, "thickness_A": 15.3, "surface_cell": {"a": 7.01, "b": 7.08, "gamma": 90.0}}}, "ground_state": {"method": "r²SCAN", "program": "dft", "energy_above_hull_meV_per_atom": 0, "magnetic_order": "none"}, "notes_on_the_results": {"notes": ["The remaining notes are on the crystal's structure and ground state.", "Learned potentials relaxed some other structures of this formula and put them higher, and DFT didn't calculate them, so one may still be lower."]}, "run_times": {"this_property": ["The learned potential PET-OMat, first guess at the structure, which DFT may not use (5 atoms): 9 s on 4 vCPUs (AMD EPYC).", "The learned potential PET-OMat, screening and relaxations of candidate slabs, 3 runs (at most 112 atoms): from 33 s (1 face) to 2.2 min (12 faces) on 16 vCPUs, summing to 3.3 min.", "r²SCAN relaxation in a fixed cell, 5 runs (cell with vacuum): from 24 s to 58 s (both of those: 15 atoms, 64 k-points, 5 steps) on 16 vCPUs (AMD EPYC), summing to 3.6 min.", "r²SCAN single point, 7 runs: from 20 s (15 atoms, 121 k-points, cell with vacuum) to 55 s (25 atoms, 64 k-points, cell with vacuum) on 16 vCPUs (AMD EPYC), summing to 4.3 min.", "r²SCAN single point, 3 runs (5 atoms): from 20 s (11×11×11 k-mesh) to 82 s (1,408 k-points) on 4 vCPUs (AMD EPYC), summing to 2.5 min.", "Together these used 3.2 vCPU-hours.", "These runs were for 5 cuts of its faces together."]}}